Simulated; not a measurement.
{"material": "amorphous Si₇₃P₂₇ oxide", "family": "silicate glasses and oxynitrides", "design": {"base": "Si", "second": "P", "second_percent": 27, "third": null, "third_percent": 0, "fourth": null, "fourth_percent": 0, "nitrogen": 0}, "nominal_atomic_percent": {"O": 68.1, "P": 8.61, "Si": 23.29}, "method": "The learned potential PET-MAD-S 1.6 cooled 6 melts of about 98 atoms (starting temperature 4300 to 4500 K) at 95 to 99 K/ps, with its pressure corrected to DFT's, to 45% of their starting temperature, and then to 300 K in a few ps. r²SCAN+rVV10 then relaxed each glass's atoms and volume at 0 K. Springs kept the hot anions from pairing. So fast a quench leaves more disorder than a real glass has, and the composition may really crystallise or unmix. VASP then calculated the cells in r²SCAN+rVV10 at one k-point, without spin. A cell counts as relaxed if no force is over 0.15 eV/Å. A learned potential proposes how the ions follow a strain or a field, and directions in which it slides are pinned. That can leave one cell's modulus a fifth too high. The moduli are Voigt's averages, an upper bound. Neighbours are counted within 1.32 times the cation's usual distance to its three nearest anions, and their means are over the cations. The mean bond length averages each kind of bond's median. The formation energy is from the elements' crystals and molecules, whose runs had their own cutoff and k-meshes, with no correction. The electrons' responses are plain r²SCAN's. The spectrum is of independent electrons on a finer mesh, with the empty bands raised by HSE06's shift. Tauc's line is fitted where α is 30,000 to 200,000 per cm, and no gap is given where it ends well below the cells' lowest transitions. The index is at 633 nm, from ε∞ in a finite field, with that spectrum's dispersion.", "check_against_measurements": {"summary": "Against measurements on dense films and bulk glasses of oxides and oxynitrides, this method's mean error, and its root-mean-square error in a change, were: density 1% low and 5% (45 cases); Young's modulus 18% low and 21% (29 cases); index 1% high and 3% (34 cases); dielectric constant κ 3% low and 37% (76 cases); Tauc gap 13% low and 23% (31 cases, and 1 with no value). Over amorphous materials of all sorts, they were 1% high and 2% for 50 bond lengths, and 1% high and 13% for 53 coordination numbers. No formation energy or thermal conductivity was compared.", "properties": {"density": {"bar": "met", "least_change_taken_as_resolved": "12%"}, "Young's modulus": {"bar": "missed, with an error in a change of 21% (23% among films), against a bar of 11% and 64% for predicting no change", "least_change_taken_as_resolved": "26%"}, "refractive index": {"bar": "missed, with an error in a change of 4.1% among films, against a bar of 3.5% and 19% for predicting no change", "least_change_taken_as_resolved": "7%"}, "dielectric constant κ": {"bar": "missed, with an error in a change of 37% (45% among films), against a bar of 15% and 90% for predicting no change", "least_change_taken_as_resolved": "57%"}, "Tauc gap": {"bar": "missed, with an error in a change of 23%, against a bar of 9% and 39% for predicting no change", "least_change_taken_as_resolved": "26%"}, "mean bond length": {"bar": "missed, with an error in a change of 2.7% among films, against a bar of 2% and 22% for predicting no change", "least_change_taken_as_resolved": "4%"}, "mean coordination number": {"bar": "missed, with an error in a change of 13% (15% among films), against a bar of 10% and 69% for predicting no change", "least_change_taken_as_resolved": "17%"}}}, "density_g_per_cm3": {"mean": 2.322, "standard_error": 0.055, "cells": 6}, "youngs_modulus_gpa": {"mean": 61.921, "standard_error": 4.356, "cells": 6}, "refractive_index": {"mean": 1.489, "standard_error": 0.017, "cells": 4}, "static_dielectric_constant": {"mean": 4.228, "standard_error": 0.237, "cells": 4}, "tauc_gap_ev": {"mean": 7.648, "standard_error": 0.239, "cells": 4}, "mean_coordination": {"mean": 4.037, "standard_error": 0.017, "cells": 6}, "mean_bond_length_angstrom": {"mean": 1.602, "standard_error": 0.002, "cells": 6}, "formation_energy_ev_per_atom": {"mean": -2.75, "standard_error": 0.005, "cells": 6}, "reuss_lower_bound_on_youngs_modulus_gpa": 52.929, "neighbours": {"O": {"P": {"number": 0.494, "median_distance_angstrom": 1.554}, "Si": {"number": 1.399, "median_distance_angstrom": 1.619}}, "P": {"O": {"number": 3.96, "median_distance_angstrom": 1.554}}, "Si": {"O": {"number": 4.065, "median_distance_angstrom": 1.619}}}, "spectrum": {"note": "Near and below the gap it includes the defect states that so fast a quench leaves.", "photon_energy_ev": [6.6, 7.1, 7.6, 8.1, 8.6, 9.1, 9.6, 10.1, 10.6], "epsilon_2": [0.006, 0.019, 0.045, 0.089, 0.151, 0.294, 0.541, 0.983, 1.387]}, "notes_on_the_results": {"remarks": ["HSE06's highest filled and lowest empty levels at Γ, which may be a defect's, lie 6.27, 4.88, 6.27, 6.78 eV apart in the cells. It puts the six levels on each side of the gap 1.13 eV further apart, on average, than r²SCAN does.", "Tauc's line is fitted to the cells' mean r²SCAN spectrum of independent electrons, raised by that much, where α is 30,000 to 200,000 cm⁻¹. α first reaches 10,000 cm⁻¹ at 7.55 eV and 100,000 cm⁻¹ at 9.35 eV.", "The cells' own indices are 1.467, 1.520, 1.517, 1.452, and those cells' mean density is 2.356 g/cm³."]}, "run_times": ["melt and quench on the learned potential PET-MAD-S 1.6 (with VASP's single points, to correct its pressure), 6 runs (97 to 104 atoms): 3,441 to 6,828 s each on 4 vCPUs (AMD EPYC, Intel Xeon).", "r²SCAN+rVV10 relaxation in VASP, 6 runs (97 to 104 atoms): 239 to 1,671 s each on 16 vCPUs (AMD EPYC, Intel Xeon).", "r²SCAN response to a field in VASP, 4 runs (97 to 104 atoms): 677 to 2,007 s each on 16 vCPUs (AMD EPYC, Intel Xeon).", "r²SCAN+rVV10 force constants in VASP, 4 runs (97 to 104 atoms): 516 to 667 s each on 16 vCPUs (AMD EPYC, Intel Xeon).", "r²SCAN+rVV10 elastic constants in VASP, 6 runs (97 to 104 atoms): 818 to 1,326 s each on 16 vCPUs (AMD EPYC, Intel Xeon).", "HSE06 levels in VASP, 4 runs (97 to 104 atoms): 138 to 244 s each on 16 vCPUs (AMD EPYC, Intel Xeon).", "r²SCAN optical spectrum in VASP, 4 runs (97 to 104 atoms): 386 to 1,390 s each on 16 vCPUs (AMD EPYC).", "r²SCAN response to a field in VASP (again, by damped steps, as the Born charges had missed their sum rule) (97 atoms): 2,397 s on 16 vCPUs (AMD EPYC)."]}